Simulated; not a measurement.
{"formula": "BaO", "space_group": "Fm-3m", "property": "the electronic and static permittivities, Born charges and optical vibrations at Γ", "method": {"name": "the dielectric response, starting from the crystal as relaxed in PBE", "program": "our DFT code", "run_in": "PBE", "as_run": ["Our DFT code calculated the response to a field and the vibrations at Γ by perturbation theory in PBE, for the relaxed crystal."], "by_quantity": ["birefringence: PBE, of the electrons alone, at long wavelengths; in size", "refractive index: PBE, of the electrons alone, at long wavelengths"], "in_general": "Perturbation theory gives the electronic permittivity and, except in most magnets, the Born charges. Where it can't take the ground state's functional, another stands in. Harmonic vibrations give the ions' part. Against measurements, r²SCAN's electronic permittivity was typically 5% off (HSE06's 2%), at worst 31% high or 66% low, and the top frequency 3%. Across 120 crystals, r²SCAN's static permittivity was typically 4% off below 20, and 21% above. Our DFT code gives the electrons' response and force constants. A repeat uses VASP. Our own scripts take slopes where runs give only forces or Berry phases, impose symmetry and sum rules, find the modes, and apply Gonze and Lee's formulas."}, "notes": ["Our DFT code calculated the response to a field and the vibrations at Γ by perturbation theory in PBE, for the relaxed crystal."], "values": {"electronic_permittivity": 4.18, "static_permittivity": 121.1, "refractive_index": 2.044, "birefringence": 0, "lowest_optical_vibration_at_Γ_in_cm⁻¹": 71, "highest_vibration_at_Γ_without_the_longitudinal_shift_in_cm⁻¹": 71, "highest_vibration_at_Γ_with_the_longitudinal_shift_in_cm⁻¹": 383}, "structure": {"cell": {"a": 5.574}, "sites": [["Ba", "4a", 0, 0, 0], ["O", "4b", 0.5, 0.5, 0.5]], "relaxed_in": "PBE", "starting_structure": "a measured one from the Crystallography Open Database"}, "notes_on_the_results": {"notes": ["Electronic permittivity ε∞, with the ions held: 4.18. Well below the gap and above the vibrations, the mean gives a refractive index of 2.044.", "Born charges in e, as means over directions: Ba +2.73, O −2.73.", "Static permittivity, with the ions free and the cell held: 121. The ions' part comes from the vibration at 71 cm⁻¹, whose kinetic energy is 90% O and 10% Ba.", "Optical vibrations at Γ, without the longitudinal shift, in cm⁻¹: 71* (×3). Those marked * are infrared-active. With the field that a long polar wave brings, the highest frequency in any direction is 383 cm⁻¹."]}, "run_times": {"this_calculation": ["Our DFT code, PBE DFPT Γ-point phonons, permittivity and Born charges with their ground state (2 atoms, 7×7×7 k-mesh, 8×8×8 k-mesh for the field's response in a reduced basis): 6 s on 4 vCPUs (Intel Xeon)."]}}